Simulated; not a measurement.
{"formula": "Ca2RuPt3Ge4", "space_group": "P-4m2", "property": "Mössbauer parameters", "of": {"nucleus": "99Ru"}, "method": {"name": "r²SCAN", "program": "dft", "known_error": "In our tests its isomer shifts missed 11 measured ones by 0.06 mm/s on average, of a range of 1.9."}, "notes": ["The parameters are for atoms at rest. Velocities are for the γ ray of 89.4 keV. The coupling is eQVzz, for the excited level's tabulated quadrupole moment Q of +231 mb (Stone, IAEA, INDC(NDS)-0833, 2021).", "The isomer shift is against Ru metal, from the density at the nucleus by a straight line that is fitted to the measured shifts of 11 sites. Four of those are complex ions, which we calculated in salts of our own choice. We haven't compared this nucleus's calculated couplings with measured ones.", "Spin–orbit coupling is left out, which can move the gradients at and beside Pt. In our tests it moved some heavy elements' by next to nothing, and Bi's in Bi₂Se₃ by over half."], "caution": "Some of these results are doubtful; see the notes after them.", "values": {"sites": {"Ru": {"isomer_shift_mm_per_s": -0.53, "quadrupole_coupling_mm_per_s": -0.04, "Vzz_1e21_V_per_m2": -0.47, "asymmetry": 0, "Vzz_axis": "along c"}}}, "structure": {"cell": {"a": 4.215, "c": 10.36}, "sites": [["Ca", "2g", 0, 0.5, 0.2508], ["Ru", "1a", 0, 0, 0], ["Pt", "1b", 0.5, 0.5, 0], ["Pt", "2g", 0, 0.5, 0.632], ["Ge", "1c", 0.5, 0.5, 0.5], ["Ge", "1d", 0, 0, 0.5], ["Ge", "2g", 0, 0.5, 0.8728]], "relaxed_in": "r²SCAN", "starting_structure": "a calculated one from the Alexandria database"}, "ground_state": {"method": "r²SCAN", "program": "dft", "energy_above_hull_meV_per_atom": 0, "magnetic_order": "none"}, "notes_on_the_results": {"notes": ["At Ru, a coarser mesh of k-points changes the quadrupole coupling by 0.01 mm/s.", "By Löwdin's projections, Ru's d orbitals hold 7.52 electrons, and dxy + dx²−y² − (dxz + dyz)/2 − dz² is −0.30, with z along the axis of Vzz. These counts move charge from anions to cations, so they compare only between sites with like neighbours, and to about 0.03 electron. A positive imbalance makes Vzz more positive, but uneven p orbitals, which aren't counted, often outweigh it."]}, "run_times": {"this_property": ["r²SCAN single point with electric field gradients (10 atoms, 2,250 k-points): 30 s on 16 vCPUs (AMD EPYC).", "r²SCAN single point with electric field gradients (10 atoms, 968 k-points): 48 s on 4 vCPUs (AMD EPYC).", "r²SCAN single point (10 atoms, 486 k-points): 46 s on 4 vCPUs (AMD EPYC).", "Together these used 14 vCPU-minutes."]}}